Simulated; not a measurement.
{"title": "Diffusion of Bi through TiSi, by Si vacancies", "series": ["Bi in silicides, on a non-metal's site", "Guests in TiSi, on the Si site"], "method": "Plane-wave PAW DFT in our DFT code, in a neutral periodic cell of the ideal crystal, of fixed size, at 0 K, with no zero-point energy or spin–orbit coupling. The learned potential PET-MAD-S 1.6 proposed starting structures, and gives none of the values. r²SCAN relaxed them with quicker settings: a 2×2×2 k-mesh, a smearing of 0.2 eV, coarser grids, larger cores for a host's late metals, and plane waves that fade out around 390 eV. r²SCAN's energies are single points at those structures, on a 6×6×5 mesh (interpolated from a coarser one) with that cutoff at 390 eV and a search for lower electronic and magnetic states, and are extrapolated from a smearing of 0.1 eV to none. PBEsol, RPBE and optB86b-vdW gave single points on the coarse mesh, with spin only where r²SCAN has moments and with those structures stretched to each one's own lattice, and take r²SCAN's correction for the mesh.", "search": "The potential found 20 forms and tried 86 paths between them. r²SCAN then made 15 relaxations, screened the saddles that could matter by single points, and made 8 climbing-image elastic bands, from bent starts. No saddle's vibrations were calculated. The search allows one vacancy, within 5.0 Å of the guest, and at most one host atom on a wrong site, so it leaves out clusters of vacancies. This is diffusion through the perfect lattice, while in a real film grain boundaries are often much faster.", "definitions": "The migration barrier is the highest saddle of the lowest path found on which the guest can travel without end, over the defect's lowest form. The pair has to travel as a whole, so the vacancy must also get round the guest, or leave it and come back. A binding energy is positive where the two attract. The activation energies are the highest saddle over the lone guest on its site, with and without the cost of making the vacancy, and hold at low temperature while few guests are paired. But where a vacancy costs less than the binding energy, most guests on these sites are paired in equilibrium, so the one with equilibrium vacancies counts from the pair, and equals the migration barrier. Clusters aren't allowed for. A guest that prefers another sort of site has to pay that difference too. A removed host atom goes to a reservoir at either of two limits. Each is where the host meets that pure element (hexagonal close-packed Ti; diamond-cubic Si) or, if that comes first, where the other element's vacancies cost nothing. Each method has its own limits, which are named as in r²SCAN. These are outer bounds, which ignore antisites, the host's other compounds and any that the guest would form. A relaxation volume is by how much the defect would swell the crystal at a fixed shape (which the bulk modulus also assumes), and directions are on the conventional cell's three axes.", "known_errors": "Against measurements, the main method's activation energies with equilibrium vacancies, taken at a pure element's chemical potential or midway between the two and not at these records' narrower limits, were 51% off on average (2.25 eV, and at worst 101% too high, for Mo in MoSi₂) for 10 cases in TiC, ZrC, NbC, NiAl, MoSi₂, TiSi₂, CoSi₂ and TiN, and 9 were too high. That misses our mark for the values. The other functionals erred alike. The cell's size and the search's limits explain a part. The rest, which wasn't tested, is probably that real samples are off stoichiometry, and diffuse by clusters of defects or along boundaries. So diffusion in a real film may be many decades faster. The barrier wasn't checked apart from the other terms. In tests, a final mesh 1.6 times as dense moved 9 barriers by 0.01 eV on average (0.4% of their size, and 0.03 eV at most), and 21 vacancies' formation energies by 0.03 eV on average (1.4% of their size, and 0.13 eV at most). Cells of twice the size moved 14 barriers by 0.09 eV on average (3.0% of their size, and 0.39 eV at most), and 12 vacancies' formation energies by 0.07 eV on average (2.3% of their size, and 0.29 eV at most). VASP in our DFT code's place moved 7 barriers by 0.01 eV on average (0.3% of their size, and 0.02 eV at most), and 4 vacancies' formation energies by 0.01 eV on average (0.3% of their size, and 0.02 eV at most). The search can miss a lower path or form. Of 53 routes that a test searched again, twice as hard and with other potentials, 4 ended with a saddle or a resting form over 0.1 eV lower, and 2 with one that much higher, by up to 23% of the barrier. Binding energies are less sure in proportion. The denser mesh moved 7 of them by 0.03 eV on average (9% of their size, and 0.06 eV at most), and the larger cells moved 10 by 0.04 eV (10%, and 0.14 eV at most).", "doubts": ["Some of these results are doubtful; see the notes after them."], "host": {"name": "TiSi", "structure": "FeB type", "space_group": "Pnma (62)", "r²SCAN lattice constants, Å": [6.507, 3.631, 4.99], "r²SCAN bulk modulus, GPa": 155, "supercell": "96 sites, at least 11.91 Å from their images", "formation energy, eV per atom": {"r²SCAN": -0.81, "PBEsol": -0.85, "RPBE": -0.74, "optB86b-vdW": -0.77}, "r²SCAN mean Bader charges, e": {"Ti": 1.26, "Si": -1.26}, "r²SCAN chemical potentials, in eV from the pure elements'": {"Ti-rich": {"Ti": 0.0, "Si": -1.61}, "Si-rich": {"Ti": -1.61, "Si": 0.0}}}, "values": {"migration barrier, eV": {"r²SCAN": 3.79, "PBEsol": 3.82, "RPBE": 3.47, "optB86b-vdW": 3.66}, "vacancy's formation energy, eV": {"against pure Si": {"r²SCAN": 2.82, "PBEsol": 3.01, "RPBE": 2.55, "optB86b-vdW": 2.8}, "Ti-rich": {"r²SCAN": 1.21, "PBEsol": 1.3, "RPBE": 1.07, "optB86b-vdW": 1.25}, "Si-rich": {"r²SCAN": 2.82, "PBEsol": 3.01, "RPBE": 2.55, "optB86b-vdW": 2.8}}, "activation energy with equilibrium vacancies, eV": {"Ti-rich": {"r²SCAN": 3.79, "PBEsol": 3.83, "RPBE": 3.47, "optB86b-vdW": 3.66}, "Si-rich": {"r²SCAN": 5.26, "PBEsol": 5.54, "RPBE": 4.76, "optB86b-vdW": 5.2}}, "binding energy of the lowest pair, eV": {"r²SCAN": 1.35, "PBEsol": 1.28, "RPBE": 1.26, "optB86b-vdW": 1.26}, "activation energy at a fixed concentration of vacancies, eV": {"r²SCAN": 2.44, "PBEsol": 2.54, "RPBE": 2.21, "optB86b-vdW": 2.4}, "r²SCAN binding energy of a pair 4.91 Å apart, partly with the quicker settings, eV": 0.13, "the path's highest hop that moves the guest": {"in which": "the guest moves 1.72 Å", "its top over the lowest pair, eV": {"r²SCAN": 0.37, "PBEsol": 0.33, "RPBE": 0.26, "optB86b-vdW": 0.31}}, "directions": "That barrier is for travel along [0 1 0] or any equivalent. A vacancy that goes further than 5.0 Å from the guest wasn't tried, and might open more directions at that barrier.", "migration barrier in all three dimensions (an upper bound), eV": {"r²SCAN": 4.51, "PBEsol": 4.43, "RPBE": 4.06, "optB86b-vdW": 4.24}, "agreement": "r²SCAN, PBEsol, RPBE and optB86b-vdW put the migration barrier from 3.47 to 3.82 eV, a spread of 9% of r²SCAN's value."}, "rates": {"about": "Each is log₁₀ of a rate in s⁻¹, as ν exp(−E/kT) with that functional's energy. ν is 6.7 THz, the frequency in a sine-shaped well of the limiting hop's r²SCAN height, length and mass. That leaves out the entropy and the number of equivalent hops, which can add two or more decades, and an error of 0.1 eV is 0.75 decades at 400 °C.", "one pair's passages over the highest saddle": {"100 °C": {"r²SCAN": -38.4, "PBEsol": -38.7, "RPBE": -34.1, "optB86b-vdW": -36.6}, "400 °C": {"r²SCAN": -15.6, "PBEsol": -15.8, "RPBE": -13.2, "optB86b-vdW": -14.6}, "800 °C": {"r²SCAN": -5.0, "PBEsol": -5.1, "RPBE": -3.5, "optB86b-vdW": -4.4}}}, "the lowest form, in r²SCAN": {"form": "The guest is on a site of Si, 0.35 Å from its centre. Empty site: Si (2.1 Å from the guest).", "guest's nearest atoms' distances, Å": {"Ti": [2.65, 2.66, 2.74, 2.78, 2.82, 2.87, 2.87], "Si": [2.65, 3.24, 3.44]}, "guest's Bader charge, e": -1.11, "guest's Bader volume, Å³": 27.2, "guest's moment, μB": 0.02, "relaxation volume, Å³": 9.1, "atoms around the guest (x y z from it, Å)": "Ti -1.49 1.67 -1.42; Si -0.56 -2.20 1.37; Ti 2.08 1.66 -0.07; Ti 0.94 -0.38 2.55; Ti -2.45 -0.39 1.25; Ti 0.96 -0.30 -2.63; Ti -1.40 -2.15 -1.28; Ti 1.91 -2.15 -0.06; Si 0.02 3.24 -0.06; Si -3.21 -0.29 -1.21"}, "the highest saddle, in r²SCAN": {"on a hop in which": "an atom of Si moves 3.78 Å", "that atom's nearest atoms' distances, Å": {"Ti": [2.28, 2.29, 2.33, 2.61], "Bi": [2.58], "Si": [2.7, 2.74]}, "guest's nearest atoms' distances, Å": {"Si": [2.58], "Ti": [2.74, 2.76, 2.76, 2.79, 2.84, 2.86, 2.97]}, "guest's Bader charge, e": -1.03, "guest's Bader volume, Å³": 27.7, "guest's moment, μB": 0.01, "relaxation volume, Å³": 20.1, "atoms around the guest (x y z from it, Å)": "Si -0.95 -0.43 2.36; Ti -1.45 1.86 -1.39; Ti 2.05 1.85 -0.06; Ti -1.43 -1.92 -1.38; Ti 2.03 -1.92 -0.07; Ti 1.00 -0.05 -2.66; Ti 1.28 0.00 2.56; Ti -2.78 0.03 1.06; Si 0.03 3.45 -0.05"}, "path": {"about": "Energies here are r²SCAN's with the quicker settings, over form A, which is the lowest with the final ones. These hops can be repeated without end, and each round advances the guest by 1.82 Å along [0 1 0] on average.", "forms": {"A": {"energy, eV": 0.0, "form": "The guest is on a site of Si, 0.35 Å from its centre. Empty site: Si (2.1 Å from the guest)."}}, "hops": [{"from": "A", "to": "A", "in which": "an atom of Si moves 3.78 Å", "top, eV": 3.76}, {"from": "A", "to": "A", "in which": "the guest moves 1.72 Å", "top, eV": 0.34}]}, "notes_on_the_results": {"doubts": ["A host atom's hop limits the path, and atoms can take wrong sites well under its top. Cycles with two host atoms on wrong sites weren't tried, so the barrier is an upper bound."]}, "run_times": ["r²SCAN relaxation of the perfect supercell, in our DFT code (96 atoms): 67 s on 16 vCPUs (AMD EPYC).", "r²SCAN single points at the full cutoff, on the fine mesh with a search for lower electronic states, and on the coarse mesh, in our DFT code, 9 runs (95 to 96 atoms): 21 to 43 s each on one H100.", "single points in PBEsol, RPBE, optB86b-vdW, in our DFT code, 4 runs (95 to 96 atoms): 9 to 69 s each on one H100.", "relaxations of a reference crystal or molecule in each functional, in our DFT code, 8 runs (2 to 8 atoms): 5 to 53 s each on 8 vCPUs (AMD EPYC, Intel Xeon 6975P-C).", "a search for forms and paths with the learned potential PET-MAD-S 1.6, which only proposes structures (95 atoms): 1,277 s on 8 vCPUs (AMD EPYC).", "a stretch of the search for the lowest path, which is many r²SCAN relaxations and elastic bands, in our DFT code (95 atoms): 169 s on one H100.", "a search for single sites' forms with the learned potential PET-MAD-S 1.6, which only proposes structures, 2 runs (95 to 96 atoms): 78 to 282 s each on 4 vCPUs (AMD EPYC, Intel Xeon).", "r²SCAN relaxations of one site, in our DFT code, 2 runs (95 to 96 atoms): 47 to 70 s each on 8 vCPUs (AMD EPYC, AMD EPYC 9755)."]}